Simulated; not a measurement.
{"formula": "Sc3NiZn2", "space_group": "P4/mmm", "property": "plasma frequency and Fermi velocity", "method": {"name": "r²SCAN", "program": "The DFT code and BoltzTraP2 26.3.1", "known_error": "In our tests on 28 metals, its plasma frequencies missed the measured ones by 13% in the median and were mostly too high, most of all in the magnets Fe and FeSn, at 1.7 and 2.6 times the measured."}, "notes": ["BoltzTraP2 interpolated the bands from 462 irreducible k-points. The sums over the Fermi surface are at 300 K, without spin–orbit coupling. The plasma frequency is Drude's, unscreened. All electrons are taken to have one mean free path λ, which isn't calculated. Correlations that make electrons heavier are left out."], "structure": {"cell": {"a": 3.25, "c": 9.926}, "sites": [["Sc", "1a", 0, 0, 0], ["Sc", "2g", 0, 0, 0.3474], ["Ni", "1d", 0.5, 0.5, 0.5], ["Zn", "2h", 0.5, 0.5, 0.1718]], "relaxed_in": "r²SCAN", "starting_structure": "a calculated one from the Alexandria database"}, "values": {"plasma_frequency_eV": 4.76, "rms_fermi_velocity_1e5_m_per_s": 4.73, "resistivity_times_mean_free_path_1e-16_ohm_m2": 10.7, "lowest_plasma_frequency_eV": 4.4, "highest_plasma_frequency_eV": 4.93, "resistivity_times_mean_free_path_along_best_axis_1e-16_ohm_m2": 10.1, "resistivity_times_mean_free_path_along_worst_axis_1e-16_ohm_m2": 11.9}, "ground_state": {"method": "r²SCAN", "program": "dft", "energy_above_hull_meV_per_atom": 3, "magnetic_order": "none"}, "notes_on_the_results": {"notes": ["The plasma frequency is 4.93 eV in the ab plane and 4.40 along c, with a root mean square of 4.76. On their own k-mesh, these sums have 0.68 states per eV and atom at the Fermi level.", "The resistivity times λ is 10.1 × 10⁻¹⁶ Ω m² in the ab plane and 11.9 along c, with a harmonic mean of 10.7."]}, "run_times": {"this_property": ["r²SCAN single point with band energies, 4 runs (6 atoms, 432 k-points): from 9 s (bands at 84 k-points) to 24 s (bands at 320 k-points) on 4 vCPUs (AMD EPYC), summing to 67 s.", "r²SCAN single point with band energies (6 atoms, 432 k-points, bands at 462 k-points): 8 s on 16 vCPUs (AMD EPYC).", "BoltzTraP2, band interpolation and Boltzmann transport, 3 runs (6 atoms, 5 bands): from 7 s (84 irreducible k-points) to 8 s (462 irreducible k-points) on 4 vCPUs (AMD EPYC), summing to 23 s.", "Together these used 8.1 vCPU-minutes."]}}